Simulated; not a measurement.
{"formula": "Cs2Np2O7", "space_group": "C2/m", "property": "electric field gradients and quadrupole couplings", "method": {"name": "r²SCAN+U (U = 1 eV on Np)", "program": "dft", "known_error": "In our tests on 74 crystals, none a known magnet or with a U, 83 quadrupole couplings lay typically 10% from the measured ones, but small ones can be far off, and in four salts with nearly degenerate d orbitals Fe's Mössbauer splittings were mostly 1.6 to 3 times too large."}, "notes": ["The gradients are for atoms at rest. Vzz is the tensor's principal value of largest size. A coupling is the size of eQVzz/h, for the isotope's tabulated quadrupole moment Q (Stone, IAEA, INDC(NDS)-0833, 2021). A site's number counts its element's sites in the structure's order.", "Spin–orbit coupling is left out, which can move the gradients at and beside Np. In our tests it moved some heavy elements' by next to nothing, and Bi's in Bi₂Se₃ by over half.", "The gradients are those of the magnetic state, whose order, uneven filling of the orbitals or slight distortion can give a site a gradient or an asymmetry that the structure's symmetry forbids. Where it makes a site's atoms differ, the largest is given. An NQR line leaves out the hyperfine field of that order, which would split it.", "The remaining notes are on the crystal's structure and ground state.", "The ground state's moments on neptunium are the spins alone, without the orbital moments that spin–orbit coupling brings. The real moments on neptunium, and their order, may be quite different, or they may vanish.", "With spin–orbit coupling a gap in r²SCAN+U is usually too narrow, so it needn't be nearer the real one than the gap without.", "r²SCAN+U can choose the wrong magnetic order, or give one to a crystal that really has none."], "caution": "The crystal's structure or ground state is in some doubt; see the notes after the results.", "values": {"sites": {"Cs": {"Vzz_1e21_V_per_m2": 3.14, "asymmetry": 0.0, "isotope": "133Cs", "quadrupole_coupling_size_MHz": 0.26, "highest_NQR_line_MHz": 0.056}, "Np": {"Vzz_1e21_V_per_m2": null}, "O1": {"Vzz_1e21_V_per_m2": -4.93, "asymmetry": 0.08, "Vzz_axis": "at 89° to its shortest bond (to Np)", "isotope": "17O", "quadrupole_coupling_size_MHz": 3.05, "highest_NQR_line_MHz": 0.914}, "O2": {"Vzz_1e21_V_per_m2": 3.51, "asymmetry": 0.17, "Vzz_axis": "towards a neighbouring Np", "isotope": "17O", "quadrupole_coupling_size_MHz": 2.17, "highest_NQR_line_MHz": 0.648}, "O3": {"Vzz_1e21_V_per_m2": 3.64, "asymmetry": 0.17, "Vzz_axis": "towards a neighbouring Np", "isotope": "17O", "quadrupole_coupling_size_MHz": 2.25, "highest_NQR_line_MHz": 0.671}, "O4": {"Vzz_1e21_V_per_m2": -6.36, "asymmetry": 0.27, "Vzz_axis": "at 89° to its shortest bond (to Np)", "isotope": "17O", "quadrupole_coupling_size_MHz": 3.94, "highest_NQR_line_MHz": 1.16}}}, "structure": {"cell": {"a": 14.333, "b": 4.38, "c": 7.437, "beta": 113.66}, "sites": [["Cs", "4i", 0.4011, 0, 0.599], ["Np", "4i", 0.149, 0, 0.9914], ["O", "2a", 0, 0, 0], ["O", "4i", 0.0927, 0, 0.7237], ["O", "4i", 0.2036, 0, 0.2588], ["O", "4i", 0.3112, 0, 0.0032]], "relaxed_in": "r²SCAN+U (U = 1 eV on Np)", "starting_structure": "a guess, made by putting other elements into another crystal's structure, and relaxing or resizing it with learned potentials"}, "ground_state": {"method": "r²SCAN+U", "program": "dft", "energy_above_hull_meV_per_atom": 0, "magnetic_order": "antiferromagnetic"}, "notes_on_the_results": {"notes": ["In 10²¹ V/m², Vzz comes out as +73.4 (asymmetry 0.28) at Np. That isn't given as a value, since the f shell may be partly filled, and this calculation can't be relied on for which of its orbitals are filled.", "By Löwdin's projections, O1's p orbital along the axis of Vzz holds 1.69 electrons, and the two across it 1.55 each on average; O3's p orbital along the axis of Vzz holds 1.44 electrons, and the two across it 1.57 each on average; O4's p orbital along the axis of Vzz holds 1.72 electrons, and the two across it 1.54 each on average. These counts move charge from anions to cations, so they compare only between sites with like neighbours, and to about 0.03 electron. In our tests an imbalance of under 0.2 electron followed the gradient poorly.", "The remaining notes are on the crystal's structure and ground state.", "The electrons with a U may settle in several states, and this is the lowest that a search found in this cell."]}, "run_times": {"this_property": ["r²SCAN+U single point with electric field gradients (11 atoms, 200 k-points, spin-polarised): 80 s on 16 vCPUs (Intel Xeon).", "r²SCAN+U single point (11 atoms, 200 k-points, spin-polarised): 33 s on 16 vCPUs (AMD EPYC).", "Together these used 30 vCPU-minutes."]}}